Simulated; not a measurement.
{"formula": "BaAu7Ge2", "space_group": "Cmmm", "property": "orbital make-up of the electronic states", "method": {"name": "r²SCAN, with Löwdin's projections of the states", "program": "our DFT code", "known_error": "In our tests on 61 crystals, our DFT code and VASP agreed within 0.05 eV on a centre and 1 point on a share nine times in ten, but another choice of orbitals often changes a share by 10 to 60% of itself, and typically moves a centre by 0.1 eV, or by 0.3 for an early metal's d and 0.7 for a metal's p."}, "notes": ["Our DFT code projects the states on free atoms' orbitals, made orthogonal by Löwdin's method, and our own script averages over energy, so counts and shares are approximate.", "A shell's centre is the mean energy of the middle 80% of its filled states, over all its element's atoms, and its marks are the means around their 10% and 90% points. Its count includes its share of the bonds, so a formally empty shell has one too.", "Energies are from the Fermi level, and states are counted down to −12 eV, or −17 for Ba 5p, Ge 4s and Ge 4p. A shell may have gaps between its marks, so its centre is a mean and needn't be a level. Weight in a distant band can pull a mark far out, and the centre too.", "Densities of states are of both spins, and are converged to about 5%, except beside narrow peaks and in dips. Those at the Fermi level are averaged over about 0.1 eV, so beside a steep edge they take in its tail.", "The rest of the states lies in shells that aren't named, such as most elements' outer s, or in no orbital, as between the atoms. Most metals' empty p shells aren't projected on, so their neighbours' counts and shares take in part of that weight.", "The empty d shell of Ba is projected on for the shares, and not for the counts.", "The d shell of Ba is wide enough to take in part of the neighbours' states, so its weight at the Fermi level can be too high.", "These states are calculated without spin–orbit coupling, which would split Au 5d and Ba 5p."], "values": {"filled_shells": {"Ba 5p": {"electrons_per_atom": 6.0, "centre_eV": -13.65, "lower_mark_eV": -13.8, "upper_mark_eV": -13.1}, "Au 5d": {"electrons_per_atom": 9.7, "centre_eV": -4.38, "lower_mark_eV": -6.2, "upper_mark_eV": -3.1}, "Ge 4s": {"electrons_per_atom": 1.6, "centre_eV": -9.08, "lower_mark_eV": -10.8, "upper_mark_eV": -2.4}, "Ge 4p": {"electrons_per_atom": 3.2, "centre_eV": -3.75, "lower_mark_eV": -6.9, "upper_mark_eV": -0.5}}, "states_at_the_fermi_level_per_eV_per_atom": 0.27, "mean_states_per_eV_per_atom_in_ranges_from_the_fermi_level": {"−1.5 to 0 eV": 0.29, "−0.3 to 0 eV": 0.32, "0 to 0.3 eV": 0.24, "0 to 1.5 eV": 0.29}, "shares_at_the_fermi_level_percent": {"Ge 4p": 36, "Au 5d": 22, "Ba 5d": 7, "Ge 4s": 4, "the rest": 30}, "states_at_the_fermi_level_per_eV_per_atom_of_its_element": {"Ba 5d": 0.19, "Au 5d": 0.087, "Ge 4s": 0.058, "Ge 4p": 0.48}}, "structure": {"cell": {"a": 9.176, "b": 10.934, "c": 4.599}, "sites": [["Ba", "2a", 0, 0, 0], ["Au", "2c", 0.5, 0, 0.5], ["Au", "4i", 0, 0.3462, 0], ["Au", "8q", 0.2308, 0.1232, 0.5], ["Ge", "4j", 0, 0.249, 0.5]], "relaxed_in": "r²SCAN", "starting_structure": "a calculated one from the Alexandria database"}, "ground_state": {"method": "r²SCAN", "program": "our DFT code", "energy_above_hull_meV_per_atom": 70, "magnetic_order": "none"}, "notes_on_the_results": {"notes": ["Within 1.5 eV of the Fermi level the density of states, per eV and atom and averaged over about 0.1 eV, is highest (0.38) at +0.95 eV. Within 1.5 eV of the Fermi level it is lowest (0.23) at +1.40 eV."]}, "run_times": {"this_property": ["Our DFT code, r²SCAN single point with density of states, 2 runs (10 atoms, 200 k-points, 1,400-point k-mesh for the density of states): 27 to 36 s each on 16 vCPUs.", "Of these, the runs added for the analysis of the shells (methods run: r²SCAN) used 9.6 vCPU-minutes.", "Of these, the runs added for the analysis of the Fermi level (methods run: r²SCAN) used 7.2 vCPU-minutes.", "A calculation may also rest on runs that weren't added for it."]}}